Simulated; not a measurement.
{"formula": "Ba2Rh4InSn3", "space_group": "P-4m2", "property": "relaxed structure and formation energy", "method": {"name": "r²SCAN", "program": "dft", "known_error": "On alloys and other crystals with few anions or none in our tests, it missed measured formation enthalpies by 0.05 eV per atom and volumes by 1.5% on average. Its competing phases and elements may have used any of our builds. Put on one zero, their energies agreed within 0.13 meV per atom in nine of ten, but about one magnetic run in fifty ended in another state."}, "notes": ["A learned potential took the relaxation's first steps, and DFT finished it. No distortion of lower symmetry was looked for, except any that an order of spins or orbitals brings, so the crystal may be unstable against one.", "The values with spin–orbit coupling rest on a further run, with no atom moved. All the others leave it out.", "The hull is built from a list of measured and predicted phases of these elements, in the same method. Most of those were relaxed by a learned potential and then loosely by DFT, which in a few left the potential's cell as it was.", "In our tests the cohesive energies of 22 transition metals missed by 0.4 eV per atom on average, and a compound carries its elements' errors in proportion.", "The states at the Fermi level are averaged over about 0.1 eV.", "A label such as Rh1 counts that element's sites, in the structure's order.", "The formation energy is relative to bcc Ba, fcc Rh, tetragonal In and grey Sn.", "Our list of phases has no other structure of this formula, so none was compared.", "r²SCAN puts grey tin, the reference for Sn, about 0.1 eV per atom too far below white tin, the metal (against the real difference in Mehl et al., arXiv:2010.07168). So a metal's formation energy can be about 0.1 eV too high for each Sn atom, as our fit to measured intermetallics also finds, with a wide scatter. That changes its energy above the hull only where elemental Sn is a competing phase."], "values": {"formation_energy_eV_per_atom": -0.625, "energy_above_hull_meV_per_atom": 12, "cohesive_energy_eV_per_atom": 4.43, "band_gap_eV": 0.0, "states_at_fermi_level_per_eV_per_atom": 0.55, "unenhanced_sommerfeld_coefficient_mJ_per_K2_per_mol_of_atoms": 1.3, "density_g_per_cm3": 8.25, "volume_Å3_per_atom": 23.3, "magnetic_order": "none", "formation_energy_with_spin_orbit_eV_per_atom": -0.624, "band_gap_with_spin_orbit_eV": 0.0, "states_at_fermi_level_with_spin_orbit_per_eV_per_atom": 0.55, "dimensions_of_bonding": 3, "is_polar": false, "nearest_neighbours_Å": {"Rh–Sn": 2.66, "Rh–In": 2.71, "Ba–Rh": 3.53}, "neighbours": {"Ba": "8 Rh (4 at 3.53 and 4 at 3.55 Å), 6 Sn (4 at 3.53 and 2 at 3.62 Å) and 2 In at 3.62 Å [1 more Sn at 4.03 Å]", "Rh1 and Rh2": "4 Sn at 2.66 Å, 4 Rh at 3.26 Å and 4 Ba at 3.55 Å", "Rh3": "2 In at 2.71 Å, 3 Sn (2 at 2.71 and 1 at 2.73 Å) and 4 Ba at 3.53 Å", "In": "4 Rh at 2.71 Å, 4 Sn at 3.26 Å and 4 Ba at 3.62 Å [distorted cuboctahedron]", "Sn1": "4 Rh at 2.71 Å, 4 In at 3.26 Å and 4 Ba at 3.62 Å [distorted cuboctahedron]", "Sn2": "5 Rh (4 at 2.66 and 1 at 2.73 Å) and 4 Ba at 3.53 Å [1 more Ba at 4.03 Å]"}, "lowest_mixture_of_other_formulas": [{"formula": "BaRh2Sn2", "space_group": "I4/mmm", "share_of_atoms": 0.5, "formation_energy_eV_per_atom": -0.663, "structure_is_by_analogy": true}, {"formula": "BaRhSn", "space_group": "P2_1/c", "share_of_atoms": 0.3, "formation_energy_eV_per_atom": -0.675, "structure_is_from": "OQMD"}, {"formula": "RhIn", "space_group": "Pm-3m", "share_of_atoms": 0.2, "formation_energy_eV_per_atom": -0.515, "structure_is_from": "the Materials Project"}], "energy_above_that_mixture_meV_per_atom": 12}, "structure": {"cell": {"a": 4.609, "c": 10.967}, "sites": [["Ba", "2g", 0, 0.5, 0.2459], ["Rh", "1a", 0, 0, 0], ["Rh", "1b", 0.5, 0.5, 0], ["Rh", "2g", 0, 0.5, 0.6299], ["In", "1c", 0.5, 0.5, 0.5], ["Sn", "1d", 0, 0, 0.5], ["Sn", "2g", 0, 0.5, 0.8787]], "relaxed_in": "r²SCAN", "before_relaxation": {"source": "a calculated one from the Alexandria database", "space_group": "P-4m2", "cell": {"a": 4.652, "c": 11.015}, "sites": [["Ba", "2g", 0, 0.5, 0.2443], ["Rh", "1a", 0, 0, 0], ["Rh", "1b", 0.5, 0.5, 0], ["Rh", "2g", 0, 0.5, 0.6303], ["In", "1c", 0.5, 0.5, 0.5], ["Sn", "1d", 0, 0, 0.5], ["Sn", "2g", 0, 0.5, 0.8785]]}}, "notes_on_the_results": {"notes": ["No lower state came from starting with parallel spins. The first, coarse run had moments, which died in the relaxation."]}, "run_times": {"relaxation_and_ground_state": ["The learned potential PET-MAD, first guess at the structure, which DFT may not use (10 atoms): 11 s on 4 vCPUs (AMD EPYC).", "r²SCAN single point, 5 runs (10 atoms): from 14 s (128 k-points, light settings) to 38 s (384 k-points) on 4 vCPUs (AMD EPYC), summing to 2.1 min.", "r²SCAN relaxation, 2 runs (10 atoms, 192 k-points, spin-polarised, 5 steps): 25 to 29 s each on 16 vCPUs (AMD EPYC).", "r²SCAN single point with band energies (10 atoms, 196 k-points, bands at 111 k-points): 18 s on 16 vCPUs (AMD EPYC).", "r²SCAN single point with density of states (10 atoms, 147 k-points, 1,176-point k-mesh for the density of states): 19 s on 16 vCPUs (AMD EPYC).", "r²SCAN+SOC single point with density of states (10 atoms, 147 k-points, 1,176-point k-mesh for the density of states): 60 s on 16 vCPUs (AMD EPYC).", "Together these used 50 vCPU-minutes."]}}